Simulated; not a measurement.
{"formula": "La2Rh4CuSn3", "space_group": "P-4m2", "property": "plasma frequency and Fermi velocity", "method": {"name": "r²SCAN", "program": "The DFT code and BoltzTraP2 26.3.1", "known_error": "In our tests on 28 metals, its plasma frequencies missed the measured ones by 13% in the median and were mostly too high, most of all in the magnets Fe and FeSn, at 1.7 and 2.6 times the measured."}, "notes": ["BoltzTraP2 interpolated the bands from 252 irreducible k-points. The sums over the Fermi surface are at 300 K, without spin–orbit coupling. The plasma frequency is Drude's, unscreened. All electrons are taken to have one mean free path λ, which isn't calculated. Correlations that make electrons heavier are left out."], "structure": {"cell": {"a": 4.366, "c": 10.96}, "sites": [["La", "2g", 0, 0.5, 0.2601], ["Rh", "1a", 0, 0, 0], ["Rh", "1b", 0.5, 0.5, 0], ["Rh", "2g", 0, 0.5, 0.6319], ["Cu", "1c", 0.5, 0.5, 0.5], ["Sn", "1d", 0, 0, 0.5], ["Sn", "2g", 0, 0.5, 0.8706]], "relaxed_in": "r²SCAN", "starting_structure": "a calculated one from the Alexandria database"}, "values": {"plasma_frequency_eV": 3.4, "rms_fermi_velocity_1e5_m_per_s": 4.29, "resistivity_times_mean_free_path_1e-16_ohm_m2": 19.1, "lowest_plasma_frequency_eV": 2.45, "highest_plasma_frequency_eV": 3.78, "resistivity_times_mean_free_path_along_best_axis_1e-16_ohm_m2": 15.4, "resistivity_times_mean_free_path_along_worst_axis_1e-16_ohm_m2": 37.0}, "ground_state": {"method": "r²SCAN", "program": "dft", "energy_above_hull_meV_per_atom": 46, "magnetic_order": "none"}, "notes_on_the_results": {"notes": ["The plasma frequency is 3.78 eV in the ab plane and 2.45 along c, with a root mean square of 3.40. On their own k-mesh, these sums have 0.50 states per eV and atom at the Fermi level.", "The resistivity times λ is 15.4 × 10⁻¹⁶ Ω m² in the ab plane and 37.0 along c, with a harmonic mean of 19.1."]}, "run_times": {"this_property": ["r²SCAN single point with band energies (10 atoms, 256 k-points, bands at 50 k-points): 42 s on 4 vCPUs (Intel Xeon).", "r²SCAN single point with band energies, 4 runs (10 atoms, 256 k-points): from 18 s (bands at 105 k-points) to 55 s (bands at 320 k-points) on 16 vCPUs (Intel Xeon), summing to 2.0 min.", "BoltzTraP2, band interpolation and Boltzmann transport, 3 runs (10 atoms, 9 bands): from 2 s (50 irreducible k-points) to 3 s (252 irreducible k-points) on 4 vCPUs (AMD EPYC), summing to 8 s.", "Together these used 36 vCPU-minutes."]}}